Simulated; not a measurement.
{"formula": "SrNbO2N", "space_group": "Ima2", "property": "piezoelectric response", "method": {"name": "r²SCAN, from the Berry phases and stresses of strained cells, the Born charges and the vibrations at Γ, at 0 K", "program": "dft", "known_error": "In our tests of r²SCAN on three crystals like wurtzite, d₃₃ was 2 to 20% from the measured one, and a soft crystal's coefficients, or those whose electrons' and atoms' parts largely cancel, can be much further off."}, "values": {"largest_longitudinal_e_C_per_m2": null, "largest_longitudinal_d_pC_per_N": null, "largest_shear_d_pC_per_N": null, "size_of_hydrostatic_d_pC_per_N": null, "largest_longitudinal_g_mV_m_per_N": null, "largest_thickness_coupling_k2_percent": null, "largest_shear_thickness_coupling_k2_percent": null, "largest_clamped_film_e31f_C_per_m2": null, "largest_harvesting_figure_GPa": null, "e_C_per_m2": null, "d_pC_per_N": null}, "structure": {"cell": {"a": 5.705, "b": 5.731, "c": 8.059}, "sites": [["Sr", "4b", 0.25, 0.2464, 0], ["Nb", "4b", 0.25, 0.7353, 0.2469], ["O", "4a", 0, 0, 0.1993], ["O", "4b", 0.25, 0.6947, 0.9823], ["N", "4a", 0, 0, 0.7576]], "relaxed_in": "r²SCAN", "starting_structure": "a calculated one from the Open Quantum Materials Database"}, "ground_state": {"method": "r²SCAN", "program": "dft", "energy_above_hull_meV_per_atom": 10, "magnetic_order": "none"}, "notes_on_the_results": {"notes": ["No reliable coefficients were found. A vibration at Γ is imaginary, at 244i cm⁻¹, so in r²SCAN the crystal would distort, unless zero-point motion or heat holds it. The response to a strain is given only at a minimum. That vibration's kinetic energy is 35% O, 33% Nb and 32% N. Moving the atoms along the vibration at 244i cm⁻¹ would lower the space group to Cc.", "The remaining notes are on the crystal's structure and ground state.", "The crystal's relaxation began in space group C2 with 10 atoms in the primitive cell, and ended within 0.03 Å of the higher symmetry of space group Ima2.", "The crystal lies 10 meV per atom above another structure of this formula, one from OQMD in space group Ima2 too but with its atoms arranged differently.", "At its size, the gap in r²SCAN is typically 20 to 40% too narrow, by our tests, and can be under half the real one."]}, "run_times": {"this_property": ["r²SCAN DFPT Γ-point phonons, permittivity and Born charges with their ground state (10 atoms, 192 k-points, 600-point k-mesh for the density and further k-points of its own for the field's response): 53 s on 16 vCPUs (AMD EPYC)."]}}